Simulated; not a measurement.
{"formula": "LaZn2Ga", "space_group": "Amm2", "property": "electric field gradients and quadrupole couplings", "method": {"name": "r²SCAN", "program": "dft", "known_error": "In our tests on 74 crystals, 83 quadrupole couplings of various elements lay typically 10% from the measured ones, and within 25% four times in five, though small ones can be far off."}, "notes": ["The gradients are for atoms at rest. Vzz is the tensor's principal value of largest size. A coupling is the size of eQVzz/h, for the isotope's tabulated quadrupole moment Q (Stone, IAEA, INDC(NDS)-0833, 2021). A site's number counts its element's sites in the structure's order."], "caution": "Some of these results are doubtful; see the notes after them.", "structure": {"cell": {"a": 6.622, "b": 4.664, "c": 10.549}, "sites": [["La", "2a", 0, 0, 0], ["La", "2b", 0.5, 0, 0.2118], ["Zn", "2a", 0, 0, 0.3048], ["Zn", "2b", 0.5, 0, 0.9053], ["Zn", "4c", 0.1879, 0, 0.7248], ["Ga", "4c", 0.3071, 0, 0.4931]], "relaxed_in": "r²SCAN", "starting_structure": "a calculated one from the Alexandria database"}, "values": {"sites": {"La1": {"Vzz_1e21_V_per_m2": -1.41, "asymmetry": 0.5, "isotope": "139La", "quadrupole_coupling_size_MHz": 7.01, "highest_NQR_line_MHz": 1.46}, "La2": {"Vzz_1e21_V_per_m2": 4.84, "asymmetry": 0.89, "isotope": "139La", "quadrupole_coupling_size_MHz": 24.1, "highest_NQR_line_MHz": 4.73}, "Zn1": {"Vzz_1e21_V_per_m2": 1.71, "asymmetry": 0.83, "isotope": "67Zn", "quadrupole_coupling_size_MHz": 5.03, "highest_NQR_line_MHz": 1.37}, "Zn2": {"Vzz_1e21_V_per_m2": 1.91, "asymmetry": 0.25, "isotope": "67Zn", "quadrupole_coupling_size_MHz": 5.64, "highest_NQR_line_MHz": 1.67}, "Zn3": {"Vzz_1e21_V_per_m2": -2.14, "asymmetry": 0.16, "isotope": "67Zn", "quadrupole_coupling_size_MHz": 6.3, "highest_NQR_line_MHz": 1.88}, "Ga": {"Vzz_1e21_V_per_m2": -2.68, "asymmetry": 0.28, "Vzz_axis": "at 57° to its shortest bond (to Ga)", "isotope": "69Ga", "quadrupole_coupling_size_MHz": 11.1, "highest_NQR_line_MHz": 5.61}}}, "ground_state": {"method": "r²SCAN", "program": "dft", "energy_above_hull_meV_per_atom": 66, "magnetic_order": "none"}, "notes_on_the_results": {"notes": ["By Löwdin's projections, Ga's p orbital along the axis of Vzz holds 0.94 electrons, and the two across it 0.90 each on average. These counts move charge from anions to cations, so they compare only between sites with like neighbours, and to about 0.03 electron. In our tests an imbalance of under 0.2 electron followed the gradient poorly.", "At La1, La2, Zn1, Zn2 and Zn3, a coarser mesh of k-points may change the gradient by up to a quarter, or by 0.04 × 10²¹ V/m² where it is small.", "Where the asymmetry is near 1, Vzz's sign and axis say little."]}, "run_times": {"this_property": ["r²SCAN single point with electric field gradients, 2 runs (8 atoms): 22 s (1,120 k-points) and 38 s (2,560 k-points) on 16 vCPUs (AMD EPYC).", "r²SCAN single point (8 atoms, 576 k-points): 48 s on 4 vCPUs (AMD EPYC).", "Together these used 19 vCPU-minutes."]}}